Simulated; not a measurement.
{"formula": "RbTmSnBr6", "space_group": "P312", "property": "Bader charges", "method": {"name": "r²SCAN+rVV10, with Bader's analysis of the density", "program": "our DFT code", "known_error": "In our tests on ten compounds of lanthanides with 4f in the core, our DFT code's charge on the lanthanide was 0.03 to 0.08 e higher than VASP's, and no other element's differed by more."}, "notes": ["A Bader charge is not an oxidation state: in a salt it's usually smaller, and in an alloy it also counts how the atoms share the space.", "Our own script averages the atoms' charges, and gives any maximum of the density on a bond between two like atoms of a non-metal or metalloid to those atoms.", "The values leave out spin–orbit coupling.", "The remaining notes are on the crystal's structure and ground state.", "Tm is calculated as trivalent, with its 4f electrons held in the core, so their moment and levels are left out. Its PAW file is pslibrary's, regenerated with an added f projector that was set by agreement with VASP.", "Tm's empty 4f level may really lie below the conduction band, and narrow the gap.", "The gap in r²SCAN+rVV10 is usually too narrow, unless a real 4f level lies inside it.", "With spin–orbit coupling a gap in r²SCAN+rVV10 is usually too narrow, so it needn't be nearer the real one than the gap without.", "The ground state's values with spin–orbit coupling are our DFT code's without it, plus the changes that VASP finds in r²SCAN, since our DFT code can't add it with our PAW files that hold 4f electrons in the core."], "caution": "The crystal's structure or ground state is in some doubt; see the notes after the results.", "structure": {"cell": {"a": 7.476, "c": 6.995}, "sites": [["Rb", "1a", 0, 0, 0], ["Tm", "1d", "1/3", "2/3", 0.5], ["Sn", "1f", "2/3", "1/3", 0.5], ["Br", "6l", 0.0214, 0.3838, 0.2689]], "relaxed_in": "r²SCAN+rVV10", "starting_structure": "a calculated one from the Alexandria database"}, "values": {"mean_charges_e": {"Rb": 0.86, "Tm": 2.04, "Sn": 1.22, "Br": -0.69}, "mean_basin_volumes_Å3": {"Rb": 29.6, "Tm": 14.7, "Sn": 23.5, "Br": 42.8}}, "ground_state": {"method": "r²SCAN+rVV10", "program": "our DFT code", "energy_above_hull_meV_per_atom": 31, "magnetic_order_without_4f_moments": "none"}, "notes_on_the_results": {"notes": ["The basins leave out 4% of the cell, where the density is under 0.001 electrons per bohr³.", "The remaining notes are on the crystal's structure and ground state.", "The ground state's band edges weren't searched for again with spin–orbit coupling, so its gap with that may be too wide."]}, "run_times": {"this_property": ["Our DFT code, r²SCAN+rVV10 single point with Bader charges (9 atoms, 150 k-points): 32 s on 4 vCPUs (Intel Xeon)."]}}